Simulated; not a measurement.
{"formula": "FrCaBiCl6", "space_group": "P312", "property": "relaxed structure and formation energy", "method": {"name": "r²SCAN+rVV10", "program": "dft", "known_error": "On compounds with a large volume per atom in our tests, it missed measured formation enthalpies by 0.06 eV per atom and volumes by 1.7% on average."}, "notes": ["A learned potential took the relaxation's first steps, and DFT finished it. No distortion of lower symmetry was looked for, except any that an order of spins or orbitals brings, so the crystal may be unstable against one.", "The values with spin–orbit coupling rest on a further run, with no atom moved. All the others leave it out. In our tests on four compounds of Pb, formation energies lay 0.12 eV per atom below measured enthalpies on average without the coupling, and 0.03 below with it.", "The hull is built from a list of measured and predicted phases of these elements, in the same method. Most of those were relaxed by a learned potential and then loosely by DFT, which in a few left the potential's cell as it was.", "Our list of phases has no other structure of this formula, so none was compared.", "Nearly all the compounds of Fr from which the hull is built are copies of like elements' compounds, so a missing competing phase is likelier than usual.", "Francium has no stable isotope, so this crystal is radioactive.", "Without spin–orbit coupling, the gap in r²SCAN+rVV10 of a compound of Pb, Bi or Po can be far wider than the real one, as it is in PbTe and Bi₂Te₃.", "With spin–orbit coupling a gap in r²SCAN+rVV10 is usually too narrow, so it needn't be nearer the real one than the gap without."], "structure": {"cell": {"a": 7.124, "c": 7.623}, "sites": [["Fr", "1a", 0, 0, 0], ["Ca", "1d", "1/3", "2/3", 0.5], ["Bi", "1f", "2/3", "1/3", 0.5], ["Cl", "6l", 0.3797, 0.0011, 0.7056]], "relaxed_in": "r²SCAN+rVV10", "before_relaxation": {"source": "a guess, made by putting other elements into another crystal's structure, with its cell estimated from like compounds, by learned potentials and a fit to DFT's volumes", "space_group": "P312", "cell": {"a": 7.196, "c": 7.688}, "sites": [["Fr", "1a", 0, 0, 0], ["Ca", "1d", "1/3", "2/3", 0.5], ["Bi", "1f", "2/3", "1/3", 0.5], ["Cl", "6l", 0.3723, 0.0024, 0.7028]]}}, "values": {"formation_energy_eV_per_atom": -1.999, "energy_above_hull_meV_per_atom": 41, "band_gap_eV": 4.53, "gap_is_direct": false, "least_direct_gap_eV": 4.57, "density_g_per_cm3": 3.39, "volume_Å3_per_atom": 37.23, "magnetic_order": "none", "formation_energy_with_spin_orbit_eV_per_atom": -1.948, "band_gap_with_spin_orbit_eV": 3.34, "least_direct_gap_with_spin_orbit_eV": 3.38, "dimensions_of_bonding": 3, "is_polar": false, "nearest_neighbours_Å": {"Bi–Cl": 2.72, "Ca–Cl": 2.73, "Fr–Cl": 3.51}, "neighbours": {"Fr": "6 Cl at 3.51 Å [FrCl₆ octahedron, angles 84 to 97°]", "Ca": "6 Cl at 2.73 Å [CaCl₆ octahedron, angles 82 to 99°]", "Bi": "6 Cl at 2.72 Å [BiCl₆ octahedron, angles 82 to 99°]", "Cl": "1 Bi at 2.72 Å, 1 Ca at 2.73 Å and 1 Fr at 3.51 Å"}, "lowest_mixture_of_other_formulas": [{"formula": "Fr3Bi2Cl9", "space_group": "Pnma", "share_of_atoms": 0.518, "formation_energy_eV_per_atom": -1.778, "structure_is_by_analogy": true}, {"formula": "CaCl2", "space_group": "Pbca", "share_of_atoms": 0.333, "formation_energy_eV_per_atom": -2.808, "structure_is_by_analogy": true}, {"formula": "BiCl3", "space_group": "Cmc2_1", "share_of_atoms": 0.148, "formation_energy_eV_per_atom": -1.23, "structure_is_from": "our own calculations"}], "energy_above_that_mixture_meV_per_atom": 41}, "notes_on_the_results": {"notes": ["Through its 6 Cl, Ca shares edges with 3 Bi. Through its 6 Cl, Bi shares edges with 3 Ca. That count leaves out Fr.", "The formation energy is relative to bcc Fr (a calculated form, as the solid has never been made), fcc Ca, rhombohedral Bi and Cl₂ molecules.", "The CaCl₂ in the mixture lies 10 meV per atom below a measured form, which is in space group Pnnm (COD 1011280).", "The relaxed crystal is itself among the listed phases, one built by analogy with a form of CsCaBiCl₆.", "No moments survive from a start with parallel spins.", "The band gap is indirect, from a point near k = (0.67, −0.33, 0.42) to a point near k = (0.33, 0.33, 0.25). At their nearest, the two edges' k-points lie 0.27 Å⁻¹ apart. The least direct gap lies at a point near k = (0.33, 0.33, 0.28). Here k is in the reciprocal axes of the conventional cell."]}, "run_times": {"relaxation_and_ground_state": ["The learned potential PET-MAD, first guess at the structure, which DFT may not use (9 atoms): 11 s on 4 vCPUs (AMD EPYC).", "r²SCAN+rVV10 single point, 2 runs (9 atoms): 37 s (3×3×3 k-mesh) and 81 s (48 k-points, spin-polarised) on 4 vCPUs (Intel Xeon).", "r²SCAN+rVV10 relaxation (9 atoms, 48 k-points, 8 steps): 3.8 min on 4 vCPUs (Intel Xeon).", "r²SCAN+rVV10 relaxation (9 atoms, 150 k-points, 2 steps): 21 s on 16 vCPUs (Intel Xeon).", "r²SCAN+rVV10 single point with band energies, 3 runs (9 atoms, 48 k-points): from 42 s (bands at 7 k-points) to 66 s (bands at 35 k-points) on 4 vCPUs (Intel Xeon), summing to 2.6 min.", "r²SCAN+rVV10+SOC single point with band energies, 2 runs (9 atoms, 3×3×3 k-mesh): 45 s (bands at 11 k-points) and 6.5 min (with a search for the band edges over many further k-points) on 16 vCPUs (Intel Xeon).", "Together these used 2.6 vCPU-hours."]}}